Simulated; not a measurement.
{"formula": "MoTe2", "space_group": "R3m", "property": "self-trapping of a carrier as a small polaron", "of": {"carrier": "hole"}, "method": {"name": "r²SCAN+rVV10 supercell at one k-point, searched from several distortions in PBEsol, with the carrier's self-interaction avoided by taking its energy from an orbital of the distorted, neutral cell and its forces from a run with a twentieth of it", "program": "VASP 6.6.1, with our DFT code for the permittivities", "known_error": "In 34 cases in oxides and halides, of which only three were free holes, it agreed with measurement on whether a carrier traps itself."}, "notes": ["A starting distortion around a single atom was calculated for Mo and Te.", "The values leave out spin–orbit coupling.", "The remaining notes are on the crystal's structure and ground state.", "Without spin–orbit coupling, a narrow gap in r²SCAN+rVV10 of a compound of Sb, Te, Hg or Tl can be too wide as well as too narrow."], "structure": {"cell": {"a": 3.546, "c": 21.336}, "sites": [["Mo", "3a", 0, 0, 0], ["Te", "3a", 0, 0, 0.2494], ["Te", "3a", 0, 0, 0.4174]], "relaxed_in": "r²SCAN+rVV10", "starting_structure": "a calculated one from the Alexandria database"}, "values": {"trapping_energy_eV": 0.0}, "ground_state": {"method": "r²SCAN+rVV10", "program": "our DFT code", "energy_above_hull_meV_per_atom": 0, "magnetic_order": "none"}, "notes_on_the_results": {"notes": ["The supercell has 48 atoms, and its images lie 10.8 Å apart. In that cell, at one mean-value k-point, away from Γ, VASP relaxed six starting distortions with PBEsol, in which none bound the hole, and then the likeliest of them with r²SCAN+rVV10. In r²SCAN+rVV10, at that k-point, the undistorted cell's highest filled orbital is 69% on Te and 31% on Mo, counting only what lies within spheres about the atoms.", "No self-trapped hole was found. From the likeliest starting structure it spread too far to count as localised in both functionals, even when the forces that it exerts on the atoms were artificially increased. So the trapping energy is given as 0. A large polaron, wider than the cell, isn't ruled out."]}, "run_times": {"this_property": ["Our DFT code, r²SCAN single point, 2 runs (3 atoms): 6 s (196 k-points) and 7 s (578 k-points) on 4 vCPUs (AMD EPYC).", "Our DFT code, r²SCAN single point with band energies, 2 runs (3 atoms, 196 k-points): 7 s (bands at 95 k-points) and 7 s (bands at 25 k-points) on 4 vCPUs (AMD EPYC).", "Our DFT code, r²SCAN DFPT Γ-point phonons, permittivity and Born charges with their ground state (3 atoms, 338 k-points, further k-points of its own for the field's response): 42 s on 4 vCPUs (AMD EPYC)."]}}